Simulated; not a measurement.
{"formula": "CuCrHfS4", "space_group": "Imma", "property": "Bader charges", "method": {"name": "r²SCAN, with Bader's analysis of the density", "program": "our DFT code", "known_error": "In our tests on over 100 crystals, our DFT code's and VASP's mean charges of an element differed by 0.01 e in the median, and by about 0.3 e at most, in perchlorates, where our DFT code's match a calculation with all the electrons."}, "notes": ["Sites are numbered by element in the order of the structure's list, and are given only where an element's atoms differ by 0.05 e or more.", "A Bader charge is not an oxidation state: in a salt it's usually smaller, and in an alloy it also counts how the atoms share the space.", "Our own script averages the atoms' charges, and gives any maximum of the density on a bond between two like atoms of a non-metal or metalloid to those atoms.", "The values leave out spin–orbit coupling.", "The remaining notes are on the crystal's structure and ground state.", "r²SCAN can choose the wrong magnetic order, or give one to a crystal that really has none."], "caution": "The crystal's structure or ground state is in some doubt; see the notes after the results.", "values": {"mean_charges_e": {"Cu": 0.61, "Cr": 1.4, "Hf": 2.24, "S": -1.06}, "charges_of_unlike_sites_e": {"S1": -1.09, "S2": -1.03}, "mean_basin_volumes_Å3": {"Cu": 13.9, "Cr": 9.9, "Hf": 12.0, "S": 23.7}}, "structure": {"cell": {"a": 7.211, "b": 7.183, "c": 10.086}, "sites": [["Cu", "4e", 0, 0.25, 0.6201], ["Cr", "4a", 0, 0, 0], ["Hf", "4c", 0.25, 0.25, 0.25], ["S", "8h", 0, 0.0028, 0.2425], ["S", "8i", 0.2301, 0.25, 0.9995]], "relaxed_in": "r²SCAN", "starting_structure": "a calculated one from the Materials Project"}, "ground_state": {"method": "r²SCAN", "program": "our DFT code", "energy_above_hull_meV_per_atom": 0, "magnetic_order": "antiferromagnetic"}, "notes_on_the_results": {"notes": ["The remaining notes are on the crystal's structure and ground state.", "Without a U, the gap in r²SCAN of a compound with moments on an open d shell can be several times too narrow."]}, "run_times": {"this_property": ["Our DFT code, r²SCAN single point with Bader charges (28 atoms, 72 k-points, spin-polarised): 67 s on 16 vCPUs (AMD EPYC)."]}}